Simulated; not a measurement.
{"formula": "RbCN5O3", "space_group": "P2_1/c", "property": "Bader charges", "method": {"name": "r²SCAN, with Bader's analysis of the density", "program": "our DFT code", "known_error": "In our tests on over 100 crystals, our DFT code's and VASP's mean charges of an element differed by 0.01 e in the median, and by about 0.3 e at most, in perchlorates, where our DFT code's match a calculation with all the electrons."}, "notes": ["Sites are numbered by element in the order of the structure's list, and are given only where an element's atoms differ by 0.05 e or more.", "A Bader charge is not an oxidation state: in a salt it's usually smaller, and in an alloy it also counts how the atoms share the space.", "Our own script averages the atoms' charges, and gives any maximum of the density on a bond between two like atoms of a non-metal or metalloid to those atoms.", "The remaining notes are on the crystal's structure and ground state.", "The gap in r²SCAN is typically 20 to 30% too narrow, by our tests."], "structure": {"cell": {"a": 7.455, "b": 5.334, "c": 14.334, "beta": 102.71}, "sites": [["Rb", "4e", 0.2155, 0.0471, 0.379], ["C", "4e", 0.2805, 0.7501, 0.6381], ["N", "4e", 0.1586, 0.5744, 0.6486], ["N", "4e", 0.1689, 0.0764, 0.0763], ["N", "4e", 0.2916, 0.5041, 0.525], ["N", "4e", 0.3201, 0.5411, 0.2001], ["N", "4e", 0.3619, 0.7133, 0.5657], ["O", "4e", 0.0781, 0.2258, 0.5555], ["O", "4e", 0.2315, 0.519, 0.2629], ["O", "4e", 0.4407, 0.1056, 0.6886]], "relaxed_in": "r²SCAN", "starting_structure": "a calculated one from the Materials Cloud three-dimensional crystals database, as copied in the data set Massive Atomic Diversity"}, "values": {"mean_charges_e": {"Rb": 0.91, "C": 1.48, "N": -0.16, "O": -0.54}, "charges_of_unlike_sites_e": {"N1": -0.65, "N2": 0.31, "N3": -0.09, "N4": 0.31, "N5": -0.65, "O1": -0.6, "O2": -0.51, "O3": -0.51}, "mean_basin_volumes_Å3": {"Rb": 27.5, "C": 5.4, "N": 11.4, "O": 16.0}}, "ground_state": {"method": "r²SCAN", "program": "our DFT code", "energy_above_hull_meV_per_atom": 644, "magnetic_order": "none"}, "run_times": {"this_property": ["Our DFT code, r²SCAN single point with Bader charges (40 atoms, 80 k-points): 24 s on 16 vCPUs (Intel Xeon)."]}}